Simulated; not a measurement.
{"formula": "Cs2NaMnF6", "space_group": "I4/mmm", "property": "electric field gradients and quadrupole couplings", "method": {"name": "r²SCAN+U (U = 1.7 eV on Mn)", "program": "dft", "known_error": "In our tests on 74 crystals, none a known magnet or with a U, 83 quadrupole couplings lay typically 10% from the measured ones, but small ones can be far off, and in four salts with nearly degenerate d orbitals Fe's Mössbauer splittings were mostly 1.6 to 3 times too large."}, "notes": ["The gradients are for atoms at rest. Vzz is the tensor's principal value of largest size. A coupling is the size of eQVzz/h, for the isotope's tabulated quadrupole moment Q (Stone, IAEA, INDC(NDS)-0833, 2021). A site's number counts its element's sites in the structure's order.", "The gradients are those of the magnetic state, whose order, uneven filling of the orbitals or slight distortion can give a site a gradient or an asymmetry that the structure's symmetry forbids. Where it makes a site's atoms differ, the largest is given. An NQR line leaves out the hyperfine field of that order, which would split it.", "The remaining notes are on the crystal's structure and ground state.", "In our tests on five chlorides and bromides, the gap in r²SCAN with a U was up to 1.5 eV too narrow. We have tested no fluoride, whose gap may be several eV too narrow.", "r²SCAN+U can choose the wrong magnetic order, or give one to a crystal that really has none.", "With a U, an order of the d orbitals can distort a crystal far more than it really does."], "caution": "The crystal's structure or ground state is in some doubt; see the notes after the results.", "values": {"sites": {"Cs": {"Vzz_1e21_V_per_m2": 3.06, "asymmetry": 0.0, "isotope": "133Cs", "quadrupole_coupling_size_MHz": 0.253, "highest_NQR_line_MHz": 0.054}, "Na": {"Vzz_1e21_V_per_m2": -1.18, "asymmetry": 0.0, "Vzz_axis": "along c (towards a neighbouring F)", "isotope": "23Na", "quadrupole_coupling_size_MHz": 2.97, "highest_NQR_line_MHz": 1.49}, "Mn": {"Vzz_1e21_V_per_m2": -8.26, "asymmetry": 0.0, "isotope": "55Mn", "quadrupole_coupling_size_MHz": 65.9, "highest_NQR_line_MHz": 19.8}, "F1": {"Vzz_1e21_V_per_m2": 5.04, "asymmetry": 0.0}, "F2": {"Vzz_1e21_V_per_m2": 10.4, "asymmetry": 0.03}}}, "structure": {"cell": {"a": 6.114, "c": 8.894}, "sites": [["Cs", "4d", 0, 0.5, 0.25], ["Na", "2a", 0, 0, 0], ["Mn", "2b", 0, 0, 0.5], ["F", "4e", 0, 0, 0.26], ["F", "8h", 0.2824, 0.2824, 0]], "relaxed_in": "r²SCAN+U (U = 1.7 eV on Mn)", "starting_structure": "a calculated one from the Materials Project"}, "ground_state": {"method": "r²SCAN+U", "program": "dft", "energy_above_hull_meV_per_atom": 0, "magnetic_order": "ferromagnetic", "kind_of_order_is_decided_in_this_method": false}, "notes_on_the_results": {"notes": ["The remaining notes are on the crystal's structure and ground state.", "The crystal's relaxation began in space group Fm-3m with 10 atoms in the primitive cell, and didn't keep that symmetry.", "The magnetic order is undecided, since the lowest states are too close to rank with confidence.", "The gap depends on the order: in r²SCAN+U and on the same k-points, another state, with opposed spins and no net moment, has a gap that is 0.15 eV wider.", "The electrons with a U may settle in several states, and this is the lowest that a search found in this cell."]}, "run_times": {"this_property": ["r²SCAN+U single point with electric field gradients (10 atoms, 6×6×6 k-mesh, spin-polarised): 25 s on 4 vCPUs (AMD EPYC)."]}}